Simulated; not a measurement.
{"formula": "Tl2SrBr4", "space_group": "C2/m", "property": "Bader charges", "method": {"name": "r²SCAN+rVV10, with Bader's analysis of the density", "program": "our DFT code", "known_error": "In our tests on over 100 crystals, our DFT code's and VASP's mean charges of an element differed by 0.01 e in the median, and by about 0.3 e at most, in perchlorates, where our DFT code's match a calculation with all the electrons."}, "notes": ["A Bader charge is not an oxidation state: in a salt it's usually smaller, and in an alloy it also counts how the atoms share the space.", "Our own script averages the atoms' charges, and gives any maximum of the density on a bond between two like atoms of a non-metal or metalloid to those atoms.", "The values leave out spin–orbit coupling.", "The remaining notes are on the crystal's structure and ground state.", "Without spin–orbit coupling, the gap in r²SCAN+rVV10 of a halide of Tl or Pb is typically about 10% too narrow.", "With spin–orbit coupling a gap in r²SCAN+rVV10 is usually too narrow, so it needn't be nearer the real one than the gap without."], "caution": "The crystal's structure or ground state is in some doubt; see the notes after the results.", "structure": {"cell": {"a": 12.739, "b": 4.573, "c": 9.113, "beta": 117.08}, "sites": [["Tl", "4i", 0.3488, 0, 0.3424], ["Sr", "2a", 0, 0, 0], ["Br", "4i", 0.0832, 0, 0.3672], ["Br", "4i", 0.3273, 0, 0.9258]], "relaxed_in": "r²SCAN+rVV10", "starting_structure": "a calculated one from the Alexandria database"}, "values": {"mean_charges_e": {"Tl": 0.69, "Sr": 1.58, "Br": -0.74}, "mean_basin_volumes_Å3": {"Tl": 31.2, "Sr": 19.2, "Br": 38.7}}, "ground_state": {"method": "r²SCAN+rVV10", "program": "our DFT code", "energy_above_hull_meV_per_atom": 49, "magnetic_order": "none"}, "notes_on_the_results": {"notes": ["The remaining notes are on the crystal's structure and ground state.", "The crystal's relaxation moved far from the starting structure."]}, "run_times": {"this_property": ["Our DFT code, r²SCAN+rVV10 single point with Bader charges (7 atoms, 180 k-points): 22 s on 4 vCPUs (Intel Xeon)."]}}